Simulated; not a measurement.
{"formula": "BaSbF7", "space_group": "P2_1/c", "property": "electric field gradients and quadrupole couplings", "method": {"name": "r²SCAN", "program": "dft", "known_error": "In our tests on 74 crystals, 83 quadrupole couplings of various elements lay typically 10% from the measured ones, and within 25% four times in five, though small ones can be far off."}, "notes": ["The gradients are for atoms at rest. Vzz is the tensor's principal value of largest size. A coupling is the size of eQVzz/h, for the isotope's tabulated quadrupole moment Q (Stone, IAEA, INDC(NDS)-0833, 2021). A site's number counts its element's sites in the structure's order.", "Spin–orbit coupling is left out, which can move the gradients at and beside Sb. In our tests it moved some heavy elements' by next to nothing, and Bi's in Bi₂Se₃ by over half.", "The remaining notes are on the crystal's structure and ground state.", "The gap of a halide in r²SCAN is typically 25 to 35% too narrow, by our tests."], "caution": "Some of these results are doubtful; see the notes after them.", "structure": {"cell": {"a": 5.561, "b": 9.806, "c": 10.189, "beta": 91.53}, "sites": [["Ba", "4e", 0.1882, 0.1749, 0.0098], ["Sb", "4e", 0.3307, 0.6089, 0.1838], ["F", "4e", 0.0416, 0.6909, 0.2398], ["F", "4e", 0.1161, 0.5444, 0.6128], ["F", "4e", 0.1666, 0.0508, 0.6312], ["F", "4e", 0.2712, 0.6956, 0.0187], ["F", "4e", 0.3884, 0.5406, 0.3571], ["F", "4e", 0.378, 0.0427, 0.3804], ["F", "4e", 0.516, 0.7367, 0.7395]], "relaxed_in": "r²SCAN", "starting_structure": "a calculated one from the Materials Project"}, "values": {"sites": {"Ba": {"Vzz_1e21_V_per_m2": -11.3, "asymmetry": 0.82, "isotope": "137Ba", "quadrupole_coupling_size_MHz": 64.4, "highest_NQR_line_MHz": 35.6}, "Sb": {"Vzz_1e21_V_per_m2": 3.44, "asymmetry": 0.82, "Vzz_axis": "towards a neighbouring F", "isotope": "121Sb", "quadrupole_coupling_size_MHz": 45.1, "highest_NQR_line_MHz": 12.3}, "F1": {"Vzz_1e21_V_per_m2": 15.6, "asymmetry": 0.22}, "F2": {"Vzz_1e21_V_per_m2": 1.3, "asymmetry": 0.67}, "F3": {"Vzz_1e21_V_per_m2": 16.8, "asymmetry": 0.06}, "F4": {"Vzz_1e21_V_per_m2": 14.7, "asymmetry": 0.26}, "F5": {"Vzz_1e21_V_per_m2": 15.1, "asymmetry": 0.15}, "F6": {"Vzz_1e21_V_per_m2": 16.0, "asymmetry": 0.1}, "F7": {"Vzz_1e21_V_per_m2": 14.4, "asymmetry": 0.17}}}, "ground_state": {"method": "r²SCAN", "program": "dft", "energy_above_hull_meV_per_atom": 67, "magnetic_order": "none"}, "notes_on_the_results": {"notes": ["By Löwdin's projections, Sb's p orbital along the axis of Vzz holds 0.49 electrons, and the two across it 0.49 each on average. These counts move charge from anions to cations, so they compare only between sites with like neighbours, and to about 0.03 electron. In our tests an imbalance of under 0.2 electron followed the gradient poorly.", "Where the asymmetry is near 1, Vzz's sign and axis say little.", "The remaining notes are on the crystal's structure and ground state.", "The crystal lies 67 meV per atom above another structure of this formula, one built by analogy with a form of PbSbF₇, in space group P-1."]}, "run_times": {"this_property": ["r²SCAN single point with electric field gradients (36 atoms, 72 k-points): 12 s on 16 vCPUs (AMD EPYC).", "r²SCAN single point (36 atoms, 72 k-points): 19 s on 16 vCPUs (AMD EPYC).", "Together these used 8.3 vCPU-minutes."]}}